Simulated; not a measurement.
{"formula": "Ba2GaSe4", "space_group": "P2_1/c", "property": "formation and cohesive energy", "units": {"formation energy": "eV per atom", "cohesive energy": "eV per atom"}, "notes": ["These energies are for 0 K, without zero-point motion, and without spin–orbit coupling unless their method names it.", "The starting structure is a calculated one from the Materials Project, with 56 atoms in the primitive cell.", "A method without structure_from relaxed the crystal itself. Its time sums all of its runs on this crystal, with any search of magnetic orders. A method with structure_from starts from that ground state, whose runs its time leaves out, and so does one with relaxed_again_from, which then relaxes the crystal by its own method. Runs on elements and free atoms, which many crystals share, are mostly left out too. Machines differ, so like runs' times can differ severalfold. K-points are counted before symmetry."], "calculated": {"the local density approximation": [{"method": "LDA", "program": "our DFT code", "notes": ["Its PAW files were made for PBE, and in tests two programs' LDA formation energies typically differed by 0.01 eV per atom, and by 0.02 in oxides."], "values": {"formation energy": -1.459}, "vCPU_hours": 2.0, "longest_run": "Our DFT code, LDA single point with band energies (56 atoms, 18 k-points, bands at 44 k-points): 2.8 min on 16 vCPUs (Intel Xeon)"}], "GGAs": [{"method": "AM05", "program": "VASP 6.6.1", "values": {"formation energy": -1.437}}, {"method": "BLYP", "program": "our DFT code", "values": {"formation energy": -1.492}, "vCPU_hours": 1.7, "longest_run": "Our DFT code, BLYP single point with band energies (56 atoms, 6 k-points, bands at 37 k-points): 97 s on 16 vCPUs (Intel Xeon)"}, {"method": "PBE", "program": "VASP 6.6.1", "values": {"formation energy": -1.451}}, {"method": "PBE", "program": "our DFT code", "values": {"formation energy": -1.453}, "vCPU_hours": 1.2, "longest_run": "Our DFT code, PBE single point with band energies (56 atoms, 8 k-points, bands at 42 k-points): 1.9 min on 16 vCPUs (Intel Xeon)"}, {"method": "PBEsol", "program": "our DFT code", "values": {"formation energy": -1.447}, "vCPU_hours": 1.2, "longest_run": "Our DFT code, PBEsol single point with band energies (56 atoms, 18 k-points, bands at 44 k-points): 90 s on 16 vCPUs (AMD EPYC)"}, {"method": "PBEsol", "program": "VASP 6.6.1", "values": {"formation energy": -1.444}}, {"method": "revPBE", "program": "our DFT code", "values": {"formation energy": -1.412}, "vCPU_hours": 2.1, "longest_run": "Our DFT code, revPBE relaxation (56 atoms, 8 k-points, 6 steps): 2.8 min on 16 vCPUs (Intel Xeon)"}, {"method": "RPBE", "program": "our DFT code", "values": {"formation energy": -1.402}, "vCPU_hours": 1.5, "longest_run": "Our DFT code, RPBE single point with band energies (56 atoms, 6 k-points, bands at 37 k-points): 81 s on 16 vCPUs (AMD EPYC)"}], "GGAs with dispersion forces": [{"method": "BEEF-vdW", "program": "VASP 6.6.1", "values": {"formation energy": -1.492}}, {"method": "optB86b-vdW", "program": "VASP 6.6.1", "values": {"formation energy": -1.488}}, {"method": "optB88-vdW", "program": "VASP 6.6.1", "values": {"formation energy": -1.517}}, {"method": "PBE+D3", "program": "our DFT code", "values": {"formation energy": -1.469}, "vCPU_hours": 1.3, "longest_run": "Our DFT code, PBE+D3 single point with band energies (56 atoms, 8 k-points, bands at 33 k-points): 94 s on 16 vCPUs (Intel Xeon)"}, {"method": "rev-vdW-DF2", "program": "VASP 6.6.1", "values": {"formation energy": -1.477}}, {"method": "revPBE+D3", "program": "our DFT code", "values": {"formation energy": -1.462}, "vCPU_hours": 1.6, "longest_run": "Our DFT code, revPBE+D3 single point with band energies (56 atoms, 8 k-points, bands at 34 k-points): 1.8 min on 16 vCPUs (Intel Xeon)"}, {"method": "rVV10", "program": "VASP 6.6.1", "values": {"formation energy": -1.449}}, {"method": "vdW-DF-cx", "program": "VASP 6.6.1", "values": {"formation energy": -1.477}}, {"method": "vdW-DF2", "program": "VASP 6.6.1", "values": {"formation energy": -1.505}}, {"method": "vdW-DF3-opt2", "program": "VASP 6.6.1", "values": {"formation energy": -1.473}}], "meta-GGAs": [{"method": "LAK", "program": "VASP 6.6.1", "values": {"formation energy": -1.646}}, {"method": "MS2", "program": "VASP 6.6.1", "values": {"formation energy": -1.557}}, {"method": "revTPSS", "program": "VASP 6.6.1", "notes": ["In our tests this functional took one or more elements, which it isn't run on, to energies that seem too low by over 0.1 eV per atom. A compound could do the same."], "values": {"formation energy": -1.542}}, {"method": "r²SCAN", "program": "our DFT code", "values": {"formation energy": -1.686, "cohesive energy": 4.12}, "vCPU_hours": 1.4, "longest_run": "Our DFT code, r²SCAN single point with band energies (56 atoms, 8 k-points, bands at 44 k-points): 1.8 min on 16 vCPUs (AMD EPYC)"}, {"method": "r²SCAN", "program": "VASP 6.6.1", "values": {"formation energy": -1.683, "cohesive energy": 4.12}}, {"method": "r²SCAN+D3", "program": "our DFT code", "values": {"formation energy": -1.699}, "vCPU_hours": 2.0, "longest_run": "Our DFT code, r²SCAN+D3 single point with band energies (56 atoms, 8 k-points, bands at 33 k-points): 3.5 min on 16 vCPUs (Intel Xeon)"}, {"method": "r²SCAN+D4", "program": "our DFT code", "values": {"formation energy": -1.682}, "vCPU_hours": 1.3, "longest_run": "Our DFT code, r²SCAN+D4 single point with band energies (56 atoms, 8 k-points, bands at 44 k-points): 1.8 min on 16 vCPUs (AMD EPYC)"}, {"method": "r²SCAN+rVV10", "program": "our DFT code", "values": {"formation energy": -1.69, "cohesive energy": 4.3}, "vCPU_hours": 1.3, "longest_run": "Our DFT code, r²SCAN+rVV10 single point with band energies (56 atoms, 8 k-points, bands at 34 k-points): 77 s on 16 vCPUs (AMD EPYC)"}, {"method": "r²SCAN-L", "program": "VASP 6.6.1", "notes": ["In our tests this functional took one or more elements, which it isn't run on, to energies that seem too low by over 0.1 eV per atom. A compound could do the same."], "values": {"formation energy": -1.611}}], "hybrid functionals": [{"method": "B3LYP", "program": "our DFT code", "values": {"formation energy": -1.669}, "vCPU_hours": 5.3, "longest_run": "Our DFT code, B3LYP relaxation (56 atoms, 3 k-points, 6 steps): 3.9 min on 32 vCPUs (Intel Xeon)"}, {"method": "HSE06", "program": "our DFT code", "values": {"formation energy": -1.628}, "vCPU_hours": 4.1, "longest_run": "Our DFT code, HSE06 relaxation (56 atoms, 3 k-points, 6 steps): 3.5 min on 32 vCPUs (AMD EPYC)"}, {"method": "HSE06+D3", "program": "our DFT code", "values": {"formation energy": -1.694}, "vCPU_hours": 4.8, "longest_run": "Our DFT code, HSE06+D3 relaxation (56 atoms, 4 k-points, 5 steps): 3.6 min on 32 vCPUs (AMD EPYC)"}, {"method": "HSEsol", "program": "our DFT code", "values": {"formation energy": -1.645}, "vCPU_hours": 19, "longest_run": "Our DFT code, HSEsol relaxation (56 atoms, 3 k-points, 5 steps): 21 min on 32 vCPUs (AMD EPYC)"}, {"method": "PBE0", "program": "our DFT code", "values": {"formation energy": -1.652}, "vCPU_hours": 4.8, "longest_run": "Our DFT code, PBE0 relaxation (56 atoms, 3 k-points, 6 steps): 4.2 min on 32 vCPUs (AMD EPYC)"}, {"method": "r²SCAN0", "program": "our DFT code", "values": {"formation energy": -1.796}, "vCPU_hours": 3.4, "longest_run": "Our DFT code, r²SCAN0 relaxation (56 atoms, 3 k-points, 6 steps): 2.4 min on 32 vCPUs (AMD EPYC)"}, {"method": "r²SCANh", "program": "our DFT code", "values": {"formation energy": -1.733}, "vCPU_hours": 3.8, "longest_run": "Our DFT code, r²SCAN single point with band energies (56 atoms, 8 k-points, bands at 44 k-points): 3.1 min on 16 vCPUs (Intel Xeon)"}]}, "without_a_value": [{"methods": ["HSE06 in VASP"], "why": "It gave no result. The cell is over our size limit for HSE06 in VASP, which counts its volume, electrons and k-points."}, {"methods": ["r²SCAN in ABINIT"], "why": "It gave no result. Our own script stopped ABINIT's run of band energies, because its log had been silent for 30 minutes. But ABINIT logs only the first k-point of such a run, so it was probably still working. That is listed as an error, though the stop was ours."}, {"methods": ["SCAN in VASP"], "why": "It gave no result. It was stopped before it finished."}, {"methods": ["OFR2 in VASP"], "why": "Our set-up doesn't run it."}]}